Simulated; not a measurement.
{"formula": "BiCuNiSe3", "space_group": "P2_12_12_1", "property": "relaxed structure and formation energy", "method": {"name": "r²SCAN", "program": "dft", "known_error": "On compounds other than oxides and halides in our tests, it missed measured formation enthalpies by 0.06 eV per atom and volumes by 1.6% on average. Its competing phases and elements may have used any of our builds. Put on one zero, their energies agreed within 0.13 meV per atom in nine of ten, but about one magnetic run in fifty ended in another state."}, "notes": ["A learned potential took the relaxation's first steps, and DFT finished it. No distortion of lower symmetry was looked for, except any that an order of spins or orbitals brings, so the crystal may be unstable against one.", "The values with spin–orbit coupling rest on a further run, with no atom moved. All the others leave it out. In our tests on four compounds of Pb, formation energies lay 0.12 eV per atom below measured enthalpies on average without the coupling, and 0.03 below with it.", "The hull is built from a list of measured and predicted phases of these elements, in the same method. Most of those were relaxed by a learned potential and then loosely by DFT, which in a few left the potential's cell as it was.", "In our tests the cohesive energies of 22 transition metals missed by 0.4 eV per atom on average, and a compound carries its elements' errors in proportion.", "Without spin–orbit coupling, which lowers free atoms of Tl, Pb, Bi and Po, the cohesive energy is too high.", "A label such as Se1 counts that element's sites, in the structure's order.", "Our list of phases has no other structure of this formula, so none was compared.", "r²SCAN puts Cu's and Ag's filled d levels too high, so such a compound's gap is typically 0.6 to 1.1 eV too narrow, and can close."], "caution": "Some of these results are doubtful; see the notes after them.", "values": {"formation_energy_eV_per_atom": -0.309, "energy_above_hull_meV_per_atom": 27, "cohesive_energy_eV_per_atom": 3.38, "band_gap_eV": 0.32, "gap_is_direct": false, "least_direct_gap_eV": 0.39, "density_g_per_cm3": 7.22, "volume_Å3_per_atom": 21.77, "magnetic_order": "none", "formation_energy_with_spin_orbit_eV_per_atom": -0.278, "band_gap_with_spin_orbit_eV": 0.26, "least_direct_gap_with_spin_orbit_eV": 0.31, "dimensions_of_bonding": 3, "is_polar": false, "nearest_neighbours_Å": {"Ni–Se": 2.34, "Cu–Se": 2.37, "Bi–Se": 2.76}, "neighbours": {"Bi": "4 Se (1 at 2.76, 2 at 2.81 and 1 at 3.08 Å) and 2 Ni at 3.14 and 3.28 Å [BiSe₄, all to one side, with angles of 73 to 150°]", "Cu": "4 Se (1 at 2.37, 2 at 2.38 and 1 at 2.41 Å) [CuSe₄ tetrahedron, angles 101 to 119°]", "Ni": "4 Se (1 at 2.34, 1 at 2.35 and 2 at 2.36 Å) and 2 Bi at 3.14 and 3.28 Å [NiSe₄ square]", "Se1": "1 Ni at 2.36 Å, 1 Cu at 2.37 Å (Ni–Se–Cu 115°) and 2 Bi at 2.76 and 3.08 Å", "Se2": "2 Ni at 2.35 and 2.36 Å, 1 Cu at 2.41 Å and 1 Bi at 2.81 Å", "Se3": "1 Ni at 2.34 Å, 2 Cu at 2.38 Å and 1 Bi at 2.81 Å"}, "shortest_distances_of_other_pairs_Å": {"Cu–Cu": 3.65, "Bi–Cu": 3.75, "Ni–Ni": 3.96, "Cu–Ni": 3.97}, "lowest_mixture_of_other_formulas": [{"formula": "Bi2Se3", "space_group": "R-3m", "share_of_atoms": 0.417, "formation_energy_eV_per_atom": -0.431, "structure_is_from": "the Materials Project"}, {"formula": "Ni3Se4", "space_group": "Fd-3m", "share_of_atoms": 0.292, "formation_energy_eV_per_atom": -0.368, "structure_is_from": "the Materials Project"}, {"formula": "CuNi2Se4", "space_group": "Fd-3m", "share_of_atoms": 0.146, "formation_energy_eV_per_atom": -0.337, "structure_is_from": "Alexandria"}, {"formula": "Cu", "share_of_atoms": 0.146}], "energy_above_that_mixture_meV_per_atom": 27}, "structure": {"cell": {"a": 5.065, "b": 7.912, "c": 13.041}, "sites": [["Bi", "4a", 0.0928, 0.1238, 0.1385], ["Cu", "4a", 0.0245, 0.1163, 0.4399], ["Ni", "4a", 0.0076, 0.6339, 0.7487], ["Se", "4a", 0.2237, 0.1314, 0.9081], ["Se", "4a", 0.2193, 0.3813, 0.7018], ["Se", "4a", 0.2282, 0.6336, 0.9063]], "relaxed_in": "r²SCAN", "before_relaxation": {"source": "a calculated one from the Open Quantum Materials Database", "space_group": "P2_12_12_1", "cell": {"a": 5.033, "b": 7.961, "c": 13.195}, "sites": [["Bi", "4a", 0.1079, 0.1198, 0.1363], ["Cu", "4a", 0.0285, 0.1119, 0.4401], ["Ni", "4a", 0.0066, 0.6358, 0.7497], ["Se", "4a", 0.2213, 0.137, 0.9069], ["Se", "4a", 0.2255, 0.384, 0.7034], ["Se", "4a", 0.2275, 0.6348, 0.9068]]}}, "notes_on_the_results": {"notes": ["With a gap as narrow as this crystal's, r²SCAN can put the wrong valley lowest, as it does in Ge.", "Through its 4 Se, Bi shares edges with 2 Ni, and corners with 2 Bi (Bi–Se–Bi 112°), 5 Cu and 1 Ni. Through its 4 Se, Cu shares corners with 5 Bi, 2 Cu (Cu–Se–Cu 100°) and 5 Ni. Through its 4 Se, Ni shares edges with 2 Bi, and corners with 1 Bi, 5 Cu and 2 Ni (Ni–Se–Ni 114°).", "The formation energy is relative to rhombohedral Bi, fcc Cu, ferromagnetic fcc Ni and trigonal Se.", "No lower state came from starting with parallel spins.", "The band gap is indirect, from Γ to a point near k = (0.38, 0, 0). The least direct gap lies at a point near k = (0.33, 0, 0). Here k is in the reciprocal axes of the conventional cell.", "Spin–orbit coupling changes the gap by at most a third, and on average narrows the direct gaps by under a third of the least one, so the bands are taken not to be inverted by it. Its band edges weren't searched for again with spin–orbit coupling, so its gap with that may be too wide."]}, "run_times": {"relaxation_and_ground_state": ["The learned potential PET-OMat, first guess at the structure, which DFT may not use (24 atoms): 15 s on 4 vCPUs (AMD EPYC).", "r²SCAN single point, 5 runs (24 atoms, 24 k-points): from 35 s (light settings) to 91 s (spin-polarised) on 4 vCPUs, summing to 4.2 min.", "r²SCAN single point, 2 runs (24 atoms): 18 s (80 k-points) and 28 s (96 k-points) on 16 vCPUs (AMD EPYC).", "r²SCAN relaxation (24 atoms, 36 k-points, 8 steps): 45 s on 16 vCPUs (Intel Xeon).", "r²SCAN single point with band energies, 3 runs (24 atoms, 48 k-points): from 28 s (bands at 35 k-points) to 86 s (bands at 79 k-points) on 16 vCPUs, summing to 2.6 min.", "r²SCAN+SOC single point with band energies (24 atoms, 24 k-points, bands at 15 k-points): 68 s on 16 vCPUs (AMD EPYC).", "Together these used 1.7 vCPU-hours."]}}